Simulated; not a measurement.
{"formula": "Cs3Bi2Br9", "space_group": "P-3m1", "property": "the gap and the moments in HISS, a hybrid with two range separations", "method": {"name": "a middle-range hybrid, starting from the crystal as relaxed in r²SCAN+rVV10", "program": "dft", "run_in": "HISS", "in_general": "HISS has exact exchange only at middle range (Lucero et al., 2012). Spin–orbit coupling and zero-point motion are left out. Allowing for those, in our tests it usually beat HSE06 in main-group semiconductors above 1.5 eV (tetrahedral ones mostly within 0.3), copper and silver halides, and wide-gap ionic crystals, though there it stays too narrow. Narrower gaps were too wide, and transition-metal oxides' by up to 3 eV. The DFT code gives the levels and the moments, and our own scripts find the band edges among them.", "caveats": ["Spin–orbit coupling, which is left out, may narrow this gap. In our tests on 266 insulators with bismuth, pooled over methods from PBE and r²SCAN to hybrids and G₀W₀, it took 0.45 eV off the gap in the median, and up to 1.7.", "The authors of HISS fitted its three parameters partly to the band gaps of a small set of solids, and this crystal may have been among them."]}, "notes": ["The DFT code calculated the crystal as relaxed in r²SCAN+rVV10, with no atom moved, in HISS, which has exact exchange only at middle range, on PBE: at most 36%, where two electrons are 0.8 Å apart, and none where they meet or are far apart."], "structure": {"cell": {"a": 7.896, "c": 9.798}, "sites": [["Cs", "1a", 0, 0, 0], ["Cs", "2d", "1/3", "2/3", 0.336], ["Bi", "2d", "1/3", "2/3", 0.8068], ["Br", "3e", 0.5, 0, 0], ["Br", "6i", 0.1638, 0.8362, 0.6593]], "relaxed_in": "r²SCAN+rVV10", "starting_structure": "a measured one from the Crystallography Open Database"}, "values": {"band_gap_by_HISS_in_eV": 3.39, "excess_of_the_least_direct_gap_over_the_band_gap_by_HISS_in_eV": 0.02}, "notes_on_the_results": {"notes": ["Band gap (HISS): 3.39 eV, indirect, from a point near k = (0.11, 0.11, 0) to Γ. At their nearest, the two edges' k-points lie 0.18 Å⁻¹ apart. The least direct gap is 3.41 eV, at Γ. Spin–orbit coupling, which is left out, may narrow this gap. In our tests on 266 insulators with bismuth, pooled over methods from PBE and r²SCAN to hybrids and G₀W₀, it took 0.45 eV off the gap in the median, and up to 1.7. r²SCAN+rVV10's own gap is 2.76 eV, and its least direct gap is 2.78 eV. Here k is in the reciprocal axes of the conventional cell."]}, "run_times": {"this_calculation": ["HISS single point with band energies (14 atoms, 18 k-points, bands at 4 k-points): 3.0 min on 16 vCPUs (AMD EPYC)."]}}